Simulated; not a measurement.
{"formula": "MgFeRhPt", "space_group": "F-43m", "property": "relaxed structure and formation energy", "method": {"name": "r²SCAN", "program": "our DFT code", "known_error": "On magnetic metals in our tests, it missed measured formation enthalpies by 0.08 eV per atom and volumes by 2% on average. Its competing phases and elements may have used any of our builds. Put on one zero, their energies agreed within 0.13 meV per atom in nine of ten, but about one magnetic run in fifty ended in another state."}, "notes": ["A learned potential took the relaxation's first steps, and DFT finished it. No distortion of lower symmetry was looked for, except any that an order of spins or orbitals brings, so the crystal may be unstable against one.", "The values with spin–orbit coupling rest on a further run, with no atom moved and the spins started along c. All the others leave it out. In our tests on six compounds, our DFT code and VASP differed by 0.01 eV per atom on average in the coupling's effect on the formation energy.", "The hull is built from a list of measured and predicted phases of these elements, in the same method. Most of those were relaxed by a learned potential and then loosely by DFT, which in a few left the potential's cell as it was.", "In our tests the cohesive energies of 22 transition metals missed by 0.4 eV per atom on average, and a compound carries its elements' errors in proportion.", "The states at the Fermi level are averaged over about 0.1 eV.", "Our list of phases has no other structure of this formula, so none was compared.", "r²SCAN puts the magnetic metals Cr, Fe and Co too low in energy beside many of their compounds, so one that has been made can seem unstable, most of all where that element is among its competing phases. In our tests, the formation energies of CoSb, Co₂P, Zr₂Co, HfCo₂, FeGe, FeSi and Cr₃Si lay about 0.1 to 0.2 eV per atom above measured ones, but those of Pt's alloys with Cr or Fe (CrPt₃, FePt, FePt₃ and Fe₃Pt) lay about as far below.", "The magnetic orders were compared without spin–orbit coupling, which is strong on Rh, and can change which is lowest.", "r²SCAN can give a metal moments that are too large, or that the real one lacks, and can choose the wrong order."], "caution": "Some of these results are doubtful; see the notes after them.", "values": {"formation_energy_eV_per_atom": -0.493, "energy_above_hull_meV_per_atom": 80, "cohesive_energy_eV_per_atom": 4.87, "band_gap_eV": 0.0, "states_at_fermi_level_per_eV_per_atom": 0.83, "unenhanced_sommerfeld_coefficient_mJ_per_K2_per_mol_of_atoms": 1.96, "density_g_per_cm3": 10.99, "volume_Å3_per_atom": 14.28, "magnetic_order": "ferromagnetic", "kind_of_order_is_decided_in_this_method": true, "net_moment_μB_per_formula_unit": 4.4, "formation_energy_with_spin_orbit_eV_per_atom": -0.48, "band_gap_with_spin_orbit_eV": 0.0, "states_at_fermi_level_with_spin_orbit_per_eV_per_atom": 0.66, "dimensions_of_bonding": 3, "is_polar": false, "nearest_neighbours_Å": {"Fe–Rh": 2.65, "Mg–Pt": 2.65, "Mg–Rh": 2.65}, "neighbours": {"Mg": "4 Rh at 2.65 Å, 4 Pt at 2.65 Å and 6 Fe at 3.06 Å", "Fe": "4 Rh at 2.65 Å, 4 Pt at 2.65 Å and 6 Mg at 3.06 Å", "Rh": "4 Mg at 2.65 Å, 4 Fe at 2.65 Å and 6 Pt at 3.06 Å", "Pt": "4 Mg at 2.65 Å, 4 Fe at 2.65 Å and 6 Rh at 3.06 Å"}, "lowest_mixture_of_other_formulas": [{"formula": "FeRh", "space_group": "Pm-3m", "share_of_atoms": 0.5, "formation_energy_eV_per_atom": -0.235, "structure_is_from": "the Materials Project"}, {"formula": "MgPt", "space_group": "P4/mmm", "share_of_atoms": 0.5, "formation_energy_eV_per_atom": -0.912, "structure_is_by_analogy": true}], "energy_above_that_mixture_meV_per_atom": 80}, "structure": {"cell": {"a": 6.114}, "sites": [["Mg", "4a", 0, 0, 0], ["Fe", "4b", 0.5, 0.5, 0.5], ["Rh", "4c", 0.25, 0.25, 0.25], ["Pt", "4d", 0.75, 0.75, 0.75]], "relaxed_in": "r²SCAN", "before_relaxation": {"source": "a calculated one from the Alexandria database", "space_group": "F-43m", "cell": {"a": 6.155}, "sites": [["Mg", "4a", 0, 0, 0], ["Fe", "4b", 0.5, 0.5, 0.5], ["Rh", "4c", 0.25, 0.25, 0.25], ["Pt", "4d", 0.75, 0.75, 0.75]]}}, "notes_on_the_results": {"notes": ["The formation energy is relative to hcp Mg, ferromagnetic bcc Fe, fcc Rh and fcc Pt.", "Spin–orbit coupling's change in the states at the Fermi level is so large that it may come from a sharp peak in the density of states, and is then unreliable."]}, "run_times": {"relaxation_and_ground_state": ["The learned potential PET-OMat, first guess at the structure, which DFT may not use (4 atoms): 7 s on 4 vCPUs (Intel Xeon).", "Our DFT code, r²SCAN single point, 8 runs: from 4 s (4 atoms, 9×9×9 k-mesh, light settings) to 37 s (8 atoms, 768 k-points, spin-polarised) on 4 vCPUs, summing to 89 s.", "Our DFT code, r²SCAN single point, 2 runs (16 atoms, 256 k-points, spin-polarised, light settings): 7 to 13 s each on 16 vCPUs (AMD EPYC).", "Our DFT code, r²SCAN relaxation (4 atoms, 9×9×9 k-mesh, spin-polarised, 4 steps): 8 s on 4 vCPUs (AMD EPYC).", "Our DFT code, r²SCAN relaxation, 2 runs (spin-polarised): 10 s (4 atoms, 15×15×15 k-mesh, 4 steps) and 16 s (8 atoms, 768 k-points, 5 steps) on 16 vCPUs (AMD EPYC).", "Our DFT code, r²SCAN single point with band energies, 3 runs (4 atoms, 15×15×15 k-mesh, spin-polarised): from 16 s (bands at 2 k-points) to 30 s (bands at 132 k-points) on 4 vCPUs, summing to 66 s.", "Our DFT code, r²SCAN single point with density of states (4 atoms, 13×13×13 k-mesh, spin-polarised): 17 s on 4 vCPUs (Intel Xeon).", "Our DFT code, r²SCAN+SOC single point with density of states (4 atoms, 13×13×13 k-mesh): 20 s on 16 vCPUs (AMD EPYC).", "Together these used 30 vCPU-minutes."]}}